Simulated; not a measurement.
{"material": "amorphous Sb₃₉Ge₈Te₅₃", "nominal_atomic_percent": {"Ge": 8.0, "Sb": 39.0, "Te": 53.0}, "how_its_cells_were_made": "A learned potential (a NEP) cooled 6 melts of about 99 atoms (starting temperature 1200 K) at 0.7 to 6.3 K/ps, under 0.3 GPa, and another, PET-MAD, annealed them. VASP, in r²SCAN+rVV10 without spin, then relaxed each glass's atoms and volume at 0 K. The melts were cooled under a load, which was chosen to bring six trial glasses near their measured densities. So fast a quench leaves more disorder than a real glass has, and the composition may really crystallise or unmix.", "cell": "Number 2 of 4. One cell's values scatter about the glass's.", "atoms_in_the_cell": {"Ge": 8, "Sb": 38, "Te": 52}, "structure": {"method": "A learned potential's quench, last relaxed in r²SCAN+rVV10 by our DFT code.", "cubic_cell_side_angstrom": 14.944, "positions_angstrom": {"Ge": [[9.38, 12.19, 2.07], [8.65, 7.96, 2.3], [5.16, 0.59, 4.66], [4.65, 10.29, 13.44], [12.79, 8.49, 12.08], [12.92, 4.36, 2.5], [2.48, 9.03, 1.43], [9.58, 14.4, 12.26]], "Sb": [[4.18, 7.45, 8.25], [8.66, 3.07, 11.17], [5.2, 12.13, 1.88], [9.78, 4.4, 7.69], [10.56, 9.48, 5.45], [7.91, 2.2, 14.81], [5.99, 4.17, 5.24], [0.03, 7.94, 7.5], [13.12, 1.49, 6.38], [4.03, 2.18, 9.49], [9.57, 14.52, 5.34], [0.3, 6.93, 3.85], [1.22, 12.61, 8.2], [14.46, 11.09, 10.03], [1.44, 2.44, 2.42], [6.95, 13.81, 8.38], [9.07, 6.12, 4.23], [14.38, 12.5, 5.95], [8.66, 11.8, 6.9], [1.68, 9.19, 9.69], [4.22, 13.92, 12.42], [5.61, 6.18, 10.42], [13.02, 14.85, 2.73], [0.7, 11.96, 12.52], [6.16, 5.02, 2.41], [12.81, 2.22, 10.5], [13.3, 10.91, 1.43], [0.93, 4.9, 10.25], [6.9, 7.7, 0.22], [1.15, 1.79, 12.74], [10.83, 5.38, 14.87], [10.23, 11.53, 9.29], [8.85, 6.84, 13.16], [11.78, 7.12, 4.02], [4.69, 11.84, 5.62], [9.94, 8.66, 9.66], [2.21, 4.68, 0.74], [13.92, 14.22, 13.24]], "Te": [[12.28, 13.86, 7.25], [7.5, 14.41, 14.04], [0.14, 2.43, 8.8], [10.16, 5.31, 10.34], [2.08, 14.87, 10.74], [0.41, 0.19, 5.09], [2.54, 0.68, 14.84], [4.8, 2.91, 1.17], [14.53, 9.74, 13.93], [7.65, 13.9, 3.34], [7.78, 1.24, 6.88], [5.26, 6.85, 5.71], [11.14, 8.13, 1.38], [13.88, 2.24, 0.98], [3.05, 11.7, 0.07], [3.01, 6.4, 2.89], [14.5, 6.28, 1.18], [12.89, 9.89, 7.34], [2.36, 10.51, 6.6], [1.58, 7.39, 11.9], [12.87, 14.36, 10.61], [3.24, 3.74, 11.79], [10.61, 14.86, 1.12], [8.16, 10.09, 3.67], [10.44, 9.32, 13.04], [11.04, 1.88, 4.27], [4.37, 14.33, 7.03], [7.11, 10.45, 14.41], [14.87, 3.93, 4.43], [11.38, 13.06, 14.09], [7.28, 8.52, 10.72], [5.95, 0.67, 10.91], [6.84, 4.22, 13.08], [4.59, 9.59, 3.07], [12.36, 5.07, 6.77], [4.11, 7.71, 13.45], [11.52, 12.26, 3.8], [8.82, 3.96, 2.35], [12.96, 5.93, 13.0], [3.56, 2.78, 5.2], [10.48, 2.65, 13.46], [8.26, 12.34, 11.13], [8.93, 7.72, 7.12], [3.39, 13.83, 3.35], [14.91, 13.23, 1.23], [2.36, 5.3, 7.85], [10.64, 1.76, 8.67], [4.32, 11.3, 11.07], [6.44, 3.93, 8.89], [0.47, 9.92, 3.17], [13.28, 6.33, 9.11], [6.24, 10.61, 7.77]]}}, "density": {"method": "The volume that VASP's r²SCAN+rVV10 gave after the learned potential's quench.", "known_error": "It was about 4% under the measured density in 32 chalcogenide glasses and films.", "g_per_cm3": 5.89}, "thermal_conductivity": {"method": "Calculated by the harmonic theory of Allen and Feldman, in r²SCAN+rVV10 without spin, by our plane-wave PAW DFT code. That relaxed the cell's atoms again at its volume, to 0.003 eV/Å, and found its force constants by perturbation theory, at 300 eV and Γ. They were interpolated to 4×4×4 wavevectors. The long-ranged forces of the Born charges are left out in this cell, where the filled and empty levels at that k-point, which may be a defect's, lie within 0.5 eV, and the levels there are smeared by 0.05 eV. A mode's diffusivity sums its couplings to the others by the heat flux, and we gave that sum's delta function a Gaussian's standard deviation of 0.27 meV, which is four spacings of the lower half of the modes. The modes have Bose–Einstein statistics, and the structure is frozen at every temperature. Anharmonicity, the long free paths of sound waves, any electrons' heat and a film's interfaces are left out.", "known_error": "It usually reads low, and it failed its check on changes. For about 35 chalcogenide glasses and films at room temperature, it gave a median of about 0.75 of the measured value, and 0.6 to 1.15 for eight in ten. Most bulk selenides read about 0.7, as did Ge₂Sb₂Te₅, the best-measured film, while one laboratory's films and two Te-rich glasses mostly read high. It followed the changes among bulk Ge–Ga–Se glasses, but among like tellurides it did worse than assuming none. Other temperatures are unchecked, and many such glasses soften or crystallise below 600 K.", "at_300_k_w_per_m_k": 0.162, "along_x_y_and_z_at_300_k_w_per_m_k": [0.154, 0.17, 0.162], "by_temperature_w_per_m_k": {"100 K": 0.152, "150 K": 0.158, "200 K": 0.16, "250 K": 0.161, "300 K": 0.162, "400 K": 0.162, "500 K": 0.163, "600 K": 0.163}}, "notes_on_the_results": {"remarks": ["3 of the 6 melts showed Bragg peaks at first, and ended amorphous only when cooled again, faster.", "2 of the 6 melts ended with crystallites or stacked layers, and are left out."]}, "run_times": ["r²SCAN+rVV10 relaxation, perturbation theory and Allen–Feldman sums in our DFT code (98 atoms): 2,730 s on 16 vCPUs (AMD EPYC)."]}